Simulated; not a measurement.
{"formula": "Ba3AgZn2", "space_group": "P4/mmm", "property": "plasma frequency and Fermi velocity", "method": {"name": "r²SCAN", "program": "The DFT code and BoltzTraP2 26.3.1", "known_error": "In our tests on 28 metals, its plasma frequencies missed the measured ones by 13% in the median and were mostly too high, most of all in the magnets Fe and FeSn, at 1.7 and 2.6 times the measured."}, "notes": ["BoltzTraP2 interpolated the bands from 270 irreducible k-points. The sums over the Fermi surface are at 300 K, without spin–orbit coupling. The plasma frequency is Drude's, unscreened. All electrons are taken to have one mean free path λ, which isn't calculated. Correlations that make electrons heavier are left out."], "structure": {"cell": {"a": 4.074, "c": 12.311}, "sites": [["Ba", "1a", 0, 0, 0], ["Ba", "2g", 0, 0, 0.3309], ["Ag", "1d", 0.5, 0.5, 0.5], ["Zn", "2h", 0.5, 0.5, 0.1653]], "relaxed_in": "r²SCAN", "starting_structure": "a calculated one from the Alexandria database"}, "values": {"plasma_frequency_eV": 3.97, "rms_fermi_velocity_1e5_m_per_s": 4.3, "resistivity_times_mean_free_path_1e-16_ohm_m2": 15.3, "lowest_plasma_frequency_eV": 3.69, "highest_plasma_frequency_eV": 4.11, "resistivity_times_mean_free_path_along_best_axis_1e-16_ohm_m2": 13.6, "resistivity_times_mean_free_path_along_worst_axis_1e-16_ohm_m2": 20.6}, "ground_state": {"method": "r²SCAN", "program": "dft", "energy_above_hull_meV_per_atom": 37, "magnetic_order": "none"}, "notes_on_the_results": {"notes": ["The plasma frequency is 4.11 eV in the ab plane and 3.69 along c, with a root mean square of 3.97. On their own k-mesh, these sums have 1.11 states per eV and atom at the Fermi level.", "The resistivity times λ is 13.6 × 10⁻¹⁶ Ω m² in the ab plane and 20.6 along c, with a harmonic mean of 15.3."]}, "run_times": {"this_property": ["r²SCAN single point with band energies, 2 runs (6 atoms, 256 k-points): 14 s (bands at 50 k-points) and 18 s (bands at 112 k-points) on 4 vCPUs (AMD EPYC).", "r²SCAN single point with band energies, 3 runs (6 atoms, 256 k-points): from 8 s to 10 s (both of those: bands at 320 k-points) on 16 vCPUs (AMD EPYC), summing to 27 s.", "BoltzTraP2, band interpolation and Boltzmann transport, 3 runs (6 atoms, 7 bands): from 6 s (50 irreducible k-points) to 8 s (270 irreducible k-points) on 4 vCPUs (AMD EPYC), summing to 22 s.", "Together these used 11 vCPU-minutes."]}}